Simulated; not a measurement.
{"formula": "GaSb", "space_group": "F-43m", "property": "spin–orbit splittings at the band edges", "method": {"name": "r²SCAN with spin–orbit coupling", "program": "dft", "known_error": "In our tests on 11 semiconductors with no atom heavier than tellurium, r²SCAN's split-off energies were typically 5% under the measured ones (in Carrier and Wei, arXiv:cond-mat/0403409), while its gaps are usually too narrow, and its spin splittings have had only one test against measurement (Sakano et al., arXiv:1205.3005)."}, "notes": ["The bands, and so the gap, were made self-consistent with spin–orbit coupling, with no atom moved.", "The remaining notes are on the crystal's structure and ground state.", "Without spin–orbit coupling, a narrow gap in r²SCAN+rVV10 of a compound of Sb, Te, Hg or Tl can be too wide as well as too narrow.", "With spin–orbit coupling a gap in r²SCAN+rVV10 is usually too narrow, so it needn't be nearer the real one than the gap without."], "values": {"r²SCAN_gap_without_the_coupling_eV": 0.52, "r²SCAN_gap_with_the_coupling_eV": 0.3, "valence_top_at": "Γ", "conduction_bottom_at": "Γ", "valence_split_off_energy_eV": 0.7, "valence_spin_splitting_meV": 0, "conduction_spin_splitting_meV": 0, "conduction_spin_splitting_coefficient_α_eV_Å": "under 0.05"}, "measured": ["The measured band gap is 0.812 eV, extrapolated to 0 K, by photoluminescence, on a bulk sample, taken here to be of the form with space group F-43m (quoted by Liu et al., arXiv:cond-mat/0204296, 2002).", "A measured gap includes the effects of vibrations and of spin–orbit coupling, which usually narrow it, and an optical one is lower again by the exciton's binding. Where the gap is indirect, a value that isn't said to be direct or indirect may be the lowest direct gap.", "Measured: band gap 0.68 eV (zinc-blende, direct).", "Measured: band gap 0.7 eV (sphalerite).", "Measured: band gap 0.7 eV (ZnS type, 298 K)."], "structure": {"cell": {"a": 6.104}, "sites": [["Ga", "4a", 0, 0, 0], ["Sb", "4c", 0.25, 0.25, 0.25]], "relaxed_in": "r²SCAN+rVV10", "starting_structure": "a calculated one from the Materials Project"}, "ground_state": {"method": "r²SCAN+rVV10", "program": "dft", "energy_above_hull_meV_per_atom": 0, "magnetic_order": "none"}, "notes_on_the_results": {"notes": ["Without the coupling, the valence edge at Γ is a threefold level. With it, the edge there is fourfold, counting spins, and a twofold level lies 703 meV lower, which is the split-off energy.", "Without the coupling, the conduction edge isn't a threefold level that lies clear of the other bands, so it gets no split-off energy.", "Spins at the valence edge: the band's two branches lie within 1 meV of each other. At Γ the level is fourfold, or nearly, so no one Rashba coefficient describes it.", "Spins at the conduction edge: the band's two branches lie within 1 meV of each other. Near Γ they have no splitting that is linear in k, or one with a coefficient under 0.05 eV Å."]}, "run_times": {"this_property": ["r²SCAN single point, 2 runs (2 atoms): 2 s (6×6×6 k-mesh) and 2 s (9×9×9 k-mesh) on 4 vCPUs (Intel Xeon).", "r²SCAN single point with band energies, 2 runs (2 atoms, 7×7×7 k-mesh): 2 s (bands at 9 k-points) and 3 s (bands at 83 k-points) on 4 vCPUs (Intel Xeon).", "r²SCAN+SOC single point with band energies (2 atoms, 7×7×7 k-mesh, with a search for the band edges): 14 s on 4 vCPUs (Intel Xeon).", "Together these used 92 vCPU-seconds."]}}